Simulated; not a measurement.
{"material": "amorphous Fe₇₁B₂₂Zr₇", "nominal_atomic_percent": {"B": 22.0, "Fe": 71.0, "Zr": 7.0}, "how_its_cells_were_made": "The learned potential PET-OMat-S 1.0 cooled 4 melts of about 100 atoms (starting temperature 2400 to 2600 K) at 66 to 72 K/ps, with its pressure corrected to DFT's, to 45% of their starting temperature, and then to 300 K in a few ps. VASP, in r²SCAN at one k-point, with collinear spin from a ferromagnetic start, then relaxed each glass's atoms and volume at 0 K. So fast a quench leaves more disorder than a real glass has, and the composition may really crystallise or unmix.", "cell": "Number 2 of 3. One cell's values scatter about the glass's.", "atoms_in_the_cell": {"B": 22, "Fe": 71, "Zr": 7}, "structure": {"method": "A learned potential's quench, relaxed in r²SCAN by VASP.", "cubic_cell_side_angstrom": 10.338, "positions_angstrom": {"B": [[2.08, 1.62, 8.29], [9.52, 2.3, 0.81], [5.85, 2.54, 2.25], [0.98, 7.94, 3.02], [5.1, 2.81, 7.84], [5.17, 3.95, 5.14], [7.07, 4.82, 0.15], [7.13, 7.5, 2.15], [8.79, 4.81, 7.93], [1.94, 6.74, 9.35], [9.8, 0.65, 8.39], [0.56, 3.74, 3.18], [6.9, 0.17, 5.17], [2.29, 1.09, 6.63], [6.69, 3.08, 10.02], [5.0, 6.44, 8.32], [3.03, 2.15, 1.94], [7.65, 8.65, 7.59], [8.47, 6.5, 5.36], [4.84, 8.36, 0.32], [2.19, 0.56, 1.88], [7.96, 7.72, 9.16]], "Fe": [[3.1, 5.59, 8.17], [0.19, 3.03, 5.05], [1.51, 3.14, 7.0], [0.26, 0.95, 6.48], [7.15, 3.26, 7.91], [2.7, 9.28, 3.42], [8.19, 5.67, 1.81], [2.87, 6.52, 2.45], [4.66, 2.58, 0.54], [6.6, 1.18, 0.81], [6.17, 1.21, 8.71], [5.19, 4.52, 9.45], [3.96, 6.59, 10.31], [5.13, 8.46, 4.63], [6.93, 6.62, 3.98], [8.39, 1.64, 9.59], [8.01, 0.57, 7.08], [8.98, 4.87, 3.93], [8.29, 2.51, 5.43], [8.65, 0.5, 1.74], [6.03, 2.16, 6.04], [7.06, 5.78, 8.51], [4.47, 2.78, 3.66], [7.71, 3.21, 1.55], [2.53, 7.41, 4.65], [9.47, 2.84, 7.51], [5.93, 8.26, 8.79], [6.71, 9.15, 0.72], [7.95, 8.65, 5.51], [3.05, 9.46, 6.15], [7.32, 4.8, 6.02], [9.09, 6.1, 9.83], [4.79, 5.89, 4.51], [7.06, 9.36, 3.2], [6.45, 7.05, 6.53], [6.55, 6.82, 0.28], [3.71, 2.69, 6.14], [4.59, 10.2, 9.78], [0.55, 2.56, 9.44], [4.75, 0.5, 4.87], [6.77, 3.83, 3.8], [3.27, 3.23, 8.57], [0.6, 5.04, 8.55], [4.08, 7.17, 6.5], [2.68, 1.25, 10.26], [9.07, 7.76, 3.57], [0.88, 6.41, 0.8], [9.32, 2.37, 3.09], [1.51, 10.01, 8.38], [8.31, 9.73, 9.3], [3.48, 8.29, 8.52], [6.91, 1.42, 3.52], [9.93, 4.95, 6.22], [2.54, 4.08, 2.95], [5.75, 9.67, 6.83], [4.98, 7.73, 2.29], [0.19, 0.3, 0.08], [0.42, 10.0, 2.67], [10.14, 4.3, 1.33], [9.79, 9.12, 7.07], [9.05, 0.28, 4.49], [5.07, 4.75, 6.99], [4.02, 0.89, 7.74], [0.76, 9.26, 5.01], [8.75, 3.87, 9.77], [0.25, 7.99, 9.13], [1.53, 7.38, 7.17], [8.96, 6.86, 7.36], [0.12, 7.03, 5.25], [0.96, 2.18, 1.71], [0.67, 5.86, 3.16]], "Zr": [[2.49, 4.3, 0.41], [2.3, 8.75, 0.7], [2.04, 1.43, 4.19], [5.27, 5.0, 1.93], [2.41, 4.98, 5.48], [9.28, 8.25, 1.09], [4.6, 0.21, 2.17]]}}, "density": {"method": "The volume that VASP's r²SCAN gave after the learned potential's quench.", "known_error": "Against 31 measured amorphous metals it was 3% high on average, and its root-mean-square error in a change was 9%.", "g_per_cm3": 7.28}}